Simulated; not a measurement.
{"formula": "Ba", "space_group": "Im-3m", "property": "sound speeds, the Debye temperature, and rough estimates of the thermal conductivity", "method": {"name": "Christoffel's equation for sound, starting from the crystal as relaxed in PBE+D3", "program": "dft", "run_in": "PBE+D3", "by_quantity": ["Debye temperature, longitudinal speed of sound, transverse speed of sound: PBE+D3, from the elastic constants"], "in_general": "The elastic constants, from strained cells in the ground state's own method, give the speeds and the Debye temperature. Cahill's model gives the conductivity of a glass, and Slack's formula a rough one for the crystal, with no scattering calculated and the anharmonicity guessed from Poisson's ratio. In our test on 51 measured crystals, with r²SCAN's elastic constants, Slack's was typically off by a factor of 2.6, either way. The ground state's own program gives the stresses. Our own scripts fit the elastic constants to them, and apply the published formulas."}, "values": {"longitudinal_sound_speed_of_a_polycrystal_in_km/s": 2.13, "shear_sound_speed_of_a_polycrystal_in_km/s": 1.27, "Debye_mean_of_the_sound_speeds_in_km/s": 1.34, "highest_sound_speed_in_any_direction_in_km/s": 2.49, "lowest_sound_speed_in_any_direction_in_km/s": 0.81, "acoustic_impedance_of_a_polycrystal_in_MRayl": 8.1, "Debye_temperature_from_the_elastic_constants_in_K": 102, "least_lattice_thermal_conductivity_at_300_K_by_Cahill's_model_in_W/(m_K)": 0.17, "lattice_thermal_conductivity_at_300_K_by_Slack's_formula_in_W/(m_K)": null}, "structure": {"cell": {"a": 4.923}, "sites": [["Ba", "2a", 0, 0, 0]], "relaxed_in": "PBE+D3", "starting_structure": "a measured one from the Crystallography Open Database"}, "notes_on_the_results": {"notes": ["Sound, from the elastic constants by the DFT code's PBE+D3: in a polycrystal 2.13 km/s lengthwise and 1.27 in shear, from a bulk modulus of 9.1 GPa, a shear modulus of 6.2 GPa and a density of 3.82 g/cm³. Its acoustic impedance is 8.1 MRayl.", "The three waves' speeds in km/s are 1.80, 1.70 and 1.70 along a. Over all directions they range from 0.81 to 2.49.", "Debye temperature: 102 K, from a mean speed of 1.34 km/s, which is over the single crystal's directions and weights the slowest waves most.", "Cahill's model gives 0.17 W/(m K) at 300 K for the conductivity that its lattice would have as a glass, which is roughly the least that it could have.", "In PBE+D3 it is a metal, whose electrons carry and scatter heat, so Slack's estimate is left out."]}, "run_times": {"this_calculation": ["PBE+D3 relaxation in a fixed cell for the elastic constants, 2 runs (1 atom, 19×19×19 k-mesh, 1 step): 8 to 9 s each on 4 vCPUs (AMD EPYC)."]}}